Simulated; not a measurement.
{"formula": "FeVTe4", "space_group": "Pmn2_1", "property": "electric field gradients and quadrupole couplings", "method": {"name": "r²SCAN+rVV10", "program": "dft", "known_error": "In our tests on 74 crystals, none a known magnet or with a U, 83 quadrupole couplings lay typically 10% from the measured ones, but small ones can be far off, and in four salts with nearly degenerate d orbitals Fe's Mössbauer splittings were mostly 1.6 to 3 times too large."}, "notes": ["The gradients are for atoms at rest. Vzz is the tensor's principal value of largest size. A coupling is the size of eQVzz/h, for the isotope's tabulated quadrupole moment Q (Stone, IAEA, INDC(NDS)-0833, 2021). A site's number counts its element's sites in the structure's order.", "Spin–orbit coupling is left out, which can move the gradients at and beside Te. In our tests it moved some heavy elements' by next to nothing, and Bi's in Bi₂Se₃ by over half.", "The gradients are those of the magnetic state, whose order, uneven filling of the orbitals or slight distortion can give a site a gradient or an asymmetry that the structure's symmetry forbids. Where it makes a site's atoms differ, the largest is given. An NQR line leaves out the hyperfine field of that order, which would split it.", "The remaining notes are on the crystal's structure and ground state.", "r²SCAN+rVV10 can give a metal moments that are too large, or that the real one lacks, and can choose the wrong order."], "caution": "Some of these results are doubtful; see the notes after them.", "structure": {"cell": {"a": 3.658, "b": 12.541, "c": 13.038}, "sites": [["Fe", "2a", 0, 0.0384, 0], ["Fe", "2a", 0, 0.2604, 0.4899], ["V", "2a", 0, 0.5436, 0.003], ["V", "2a", 0, 0.7646, 0.494], ["Te", "2a", 0, 0.0705, 0.3941], ["Te", "2a", 0, 0.175, 0.8542], ["Te", "2a", 0, 0.3487, 0.1073], ["Te", "2a", 0, 0.3933, 0.6405], ["Te", "2a", 0, 0.5694, 0.392], ["Te", "2a", 0, 0.6857, 0.8558], ["Te", "2a", 0, 0.8479, 0.0929], ["Te", "2a", 0, 0.9125, 0.6378]], "relaxed_in": "r²SCAN+rVV10", "starting_structure": "a guess, made by putting other elements into a known structure and scaling its cell"}, "values": {"sites": {"Fe1": {"Vzz_1e21_V_per_m2": -6.94, "asymmetry": 0.23}, "Fe2": {"Vzz_1e21_V_per_m2": -7.19, "asymmetry": 0.2}, "V1": {"Vzz_1e21_V_per_m2": 3.91, "asymmetry": 0.81, "Vzz_axis": "along a", "isotope": "51V", "quadrupole_coupling_size_MHz": 4.92, "highest_NQR_line_MHz": 0.98}, "V2": {"Vzz_1e21_V_per_m2": 4.0, "asymmetry": 0.89, "Vzz_axis": "along a", "isotope": "51V", "quadrupole_coupling_size_MHz": 5.02, "highest_NQR_line_MHz": 0.985}, "Te1": {"Vzz_1e21_V_per_m2": -13.2, "asymmetry": 0.54}, "Te2": {"Vzz_1e21_V_per_m2": -13.8, "asymmetry": 0.53}, "Te3": {"Vzz_1e21_V_per_m2": -9.19, "asymmetry": 0.75}, "Te4": {"Vzz_1e21_V_per_m2": -14.1, "asymmetry": 0.67}, "Te5": {"Vzz_1e21_V_per_m2": -10.5, "asymmetry": 0.96}, "Te6": {"Vzz_1e21_V_per_m2": -20.6, "asymmetry": 0.13}, "Te7": {"Vzz_1e21_V_per_m2": -8.89, "asymmetry": 0.85}, "Te8": {"Vzz_1e21_V_per_m2": -16.6, "asymmetry": 0.24}}}, "ground_state": {"method": "r²SCAN+rVV10", "program": "dft", "energy_above_hull_meV_per_atom": 71, "magnetic_order": "ferrimagnetic"}, "notes_on_the_results": {"notes": ["By Löwdin's projections, V1's d orbitals hold 3.94 electrons, and dxy + dx²−y² − (dxz + dyz)/2 − dz² is +0.20, with z along the axis of Vzz; V2's d orbitals hold 3.93 electrons, and dxy + dx²−y² − (dxz + dyz)/2 − dz² is +0.20, with z along the axis of Vzz. These counts move charge from anions to cations, so they compare only between sites with like neighbours, and to about 0.03 electron. A positive imbalance makes Vzz more positive, but uneven p orbitals, which aren't counted, often outweigh it.", "At Fe1, Fe2, Te1, Te2, Te3, Te4, Te5, Te6, Te7 and Te8, a coarser mesh of k-points may change the gradient by up to a quarter, or by 0.04 × 10²¹ V/m² where it is small.", "Where the asymmetry is near 1, Vzz's sign and axis say little."]}, "run_times": {"this_property": ["r²SCAN+rVV10 single point with electric field gradients, 2 runs (24 atoms, spin-polarised): 4.6 min (162 k-points) and 18 min (320 k-points) on 16 vCPUs.", "r²SCAN+rVV10 single point (24 atoms, 144 k-points, spin-polarised): 7.4 min on 16 vCPUs (AMD EPYC).", "Together these used 8.0 vCPU-hours."]}}